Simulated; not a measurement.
{"formula": "Ru2HfSi", "space_group": "Fm-3m", "property": "point defect", "of": {"defect": "interstitial H"}, "method": {"name": "HSE06 supercell at one k-point, with the atoms held where r²SCAN left them after a search in PBEsol, and corrected for its size", "program": "VASP 6.6.1, with our DFT code for the band gap and the permittivities, our DFT code for the step to the valence-band top, and pydefect 0.10.1 for the correction", "known_error": "This sort of defect wasn't checked systematically, but donors' levels deeper than 0.1 eV were 0.3 eV from measured ones on average, and anion vacancies' 0.5 eV. Any check of this hybrid's levels against measurement, here or in the notes, used r²SCAN's step from the supercell's highest filled level to the valence-band top. None was repeated with the hybrid's own step, which is used here. That step is calculated in our DFT code, and is taken to be the same in VASP."}, "notes": ["Charges from +1 to −1 were calculated, in a supercell of 52 atoms whose images lie 9.7 Å apart. There, at one mean-value k-point, away from Γ, VASP relaxed eleven defect structures with PBEsol, and then, with r²SCAN, the best at each charge that the defect held. A relaxation stops, often at its first step in the second functional, once it is predicted to gain under 4 meV more in the first or 8 meV in the second, and that gain is counted. One that runs out of steps may have up to 50 meV left. The size correction (after Kumagai and Oba) uses a static permittivity of 54. Across a direct gap of only 0.43 eV that permittivity may be too large, and so the correction too small.", "This method has missed carriers that trap themselves on low-spin Co in its oxides, so it may miss one on Ru here, and a level near a band edge may in truth be deeper.", "Only its likeliest places were calculated, so a lower one may have been missed. Only the nearest neighbours are listed, so longer bonds may be left out.", "The remaining notes are on the crystal's structure and ground state.", "In an intermetallic compound, boride, carbide or silicide of a transition metal, the gap in r²SCAN can be too wide as well as too narrow."], "caution": "Some of these results are doubtful; see the notes after them.", "structure": {"cell": {"a": 6.146}, "sites": [["Ru", "8c", 0.25, 0.25, 0.25], ["Hf", "4a", 0, 0, 0], ["Si", "4b", 0.5, 0.5, 0.5]], "relaxed_in": "r²SCAN", "starting_structure": "a calculated one from the Open Quantum Materials Database"}, "values": {"host_band_gap_eV": 0.84, "stable_charges": [1, 0], "further_charges_may_be_stable": true, "transition_levels": [{"charges": "+1/0", "above_valence_band_eV": null, "below_conduction_band_eV": null}]}, "ground_state": {"method": "r²SCAN", "program": "our DFT code", "energy_above_hull_meV_per_atom": 0, "magnetic_order": "none"}, "notes_on_the_results": {"notes": ["VASP then ran HSE06 on three of the defect's structures and on the perfect cell, with the atoms held. Those are the states that were stable in r²SCAN or might become so, and the hybrid hasn't tested any other charge. The valence-band top is the perfect cell's highest level, moved by HSE06's own step from its k-point to the true top, and the gap of 0.8 eV is HSE06's by our DFT code. These values leave out spin–orbit coupling, which narrows the ground state's gap by 0.04 eV. The step from the perfect cell's highest filled level to the valence-band top is 0.93 eV, by two HSE06 runs in our DFT code on r²SCAN's structures: the perfect supercell at its one k-point, and the crystal's own cell on a k-mesh. Having only one k-point shifts that level, usually downwards through the exact exchange, and counting the step from it cancels that error.", "A carrier is widely spread in the hybrid. In so small a cell its exchange with itself and the size correction then make its level too deep, so that isn't settled.", "A charge of −1 isn't counted, since its last carriers are probably the band's own, which only so small a cell holds near the defect.", "As the Fermi level rises through the gap, the defect's charge seems to go from +1 to 0, then −1. (+1/0) isn't settled, and came out 0.58 eV above the valence-band top and 0.26 eV below the conduction-band bottom. (0/−1) isn't settled, and came out 0.79 eV above the valence-band top and 0.05 eV below the conduction-band bottom.", "Counting from the valence-band top, the study from r²SCAN's energies, in the same gap, has (+1/0) at 0.81 eV.", "At a charge of +1, it has 2 Ru at 1.71 Å and 1 Si at 1.87 Å. At a charge of 0, with one unpaired electron and 56% of the atoms' spin on two Ru, it has 2 Ru at 1.71 Å and 1 Si at 2.03 Å. At a charge of −1, it has 2 Ru at 1.73 Å.", "At a charge of 0 and −1 a carrier has a wide orbital, which in so small a cell gains up to 0.17 eV too much by exchange with itself, so it may be bound that much less."]}, "run_times": {"this_property": ["Our DFT code, r²SCAN single point (4 atoms, 6×6×6 k-mesh): 5 s on 4 vCPUs (Intel Xeon).", "Our DFT code, HSE06 single point (4 atoms, 6×6×6 k-mesh): 8 s on 16 vCPUs (Intel Xeon).", "Our DFT code, r²SCAN single point with band energies (4 atoms, 7×7×7 k-mesh, bands at 4 k-points): 5 s on 4 vCPUs (Intel Xeon).", "Our DFT code, r²SCAN DFPT Γ-point phonons, permittivity and Born charges with their ground state (4 atoms, 9×9×9 k-mesh, 14×14×14 k-mesh for the density and further k-points of its own for the field's response): 35 s on 4 vCPUs (AMD EPYC).", "pydefect, finite-size charge corrections, 13 runs: 2 s each on 4 vCPUs (AMD EPYC), summing to 26 s.", "Our DFT code, HSE06 single point of the perfect supercell for the step to the valence-band top (52 atoms, 1 k-point): 47 s on 16 vCPUs (Intel Xeon).", "Our DFT code, HSE06 single point with band edges for the step to the valence-band top (4 atoms, 392 k-points): 28 s on 16 vCPUs (Intel Xeon).", "Its runs, timed or not, include those on the perfect crystal, and the semilocal search for the defect's structures."]}}